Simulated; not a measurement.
{"formula": "C4H4O4Br2", "space_group": "C2/c", "property": "effective masses", "method": {"name": "r²SCAN+rVV10 without spin–orbit coupling or phonons, as the bare bands' conductivity masses, averaged over each edge's carriers at 300 K", "program": "The DFT code and BoltzTraP2 26.3.1"}, "notes": ["A carrier's mass is the harmonic mean over directions.", "The distance to the next band is the least at one k-point, among the states within 0.1 eV of the edge.", "The remaining notes are on the crystal's structure and ground state.", "In a crystal of molecules, the gap in r²SCAN+rVV10 was typically 35 to 45% narrower than by G₀W₀ in our tests."], "structure": {"cell": {"a": 14.183, "b": 4.968, "c": 10.831, "beta": 117.4}, "sites": [["C", "8f", 0.117, 0.0916, 0.4718], ["C", "8f", 0.2104, 0.1582, 0.446], ["H", "8f", 0.0142, 0.1828, 0.9423], ["H", "8f", 0.2471, -0.0221, 0.4301], ["O", "8f", 0.0837, 0.2508, 0.5292], ["O", "8f", 0.0774, 0.1454, 0.9252], ["Br", "8f", 0.1497, 0.3507, 0.2666]], "relaxed_in": "r²SCAN+rVV10", "starting_structure": "a measured one from the Crystallography Open Database"}, "values": {"electron_mass_mₑ": 3.2, "electron_masses_by_direction_mₑ": {"at 13° from the normal to the ab plane": 1.9, "at 13° from a": 3.1, "along b": 11}, "electron_density_of_states_mass_mₑ": 4.1, "effective_density_of_conduction_states_at_300_K_per_cm3": 2.1e+20, "conduction_bottom_at": "Γ", "distance_to_the_next_conduction_band_eV": 0.19, "hole_mass_mₑ": 4.2, "hole_masses_by_direction_mₑ": {"at 3° from a": 2.0, "at 3° from the normal to the ab plane": 6.4, "along b": 15}, "hole_density_of_states_mass_mₑ": 4.7, "effective_density_of_valence_states_at_300_K_per_cm3": 2.6e+20, "valence_top_at": "Γ", "distance_to_the_next_valence_band_eV": 0.0}, "ground_state": {"method": "r²SCAN+rVV10", "program": "dft", "energy_above_hull_meV_per_atom": 132, "magnetic_order": "none"}, "notes_on_the_results": {"notes": ["The remaining notes are on the crystal's structure and ground state.", "Its volume ends 9% smaller than in the measured structure from which it began. The calculation leaves out thermal and zero-point expansion."], "on_the_method": {"known_error": "We have no test on crystals of molecules or on bands as narrow as its electrons' and holes', whose masses depend strongly on the functional, and whose real carriers often hop as small polarons."}}, "run_times": {"this_property": ["r²SCAN+rVV10 single point with band energies, 6 runs (28 atoms, 30 k-points): from 6 s (bands at 5 k-points) to 20 s (bands at 320 k-points) on 16 vCPUs (Intel Xeon), summing to 83 s.", "BoltzTraP2, band interpolation and Boltzmann transport (28 atoms, 8 bands, 487 irreducible k-points): 26 s on 4 vCPUs (AMD EPYC).", "Together these used 24 vCPU-minutes."]}}